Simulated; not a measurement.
{"formula": "NiCo2F6", "space_group": "P4_2/mnm", "property": "magnetic ground state among collinear orders", "method": {"name": "r²SCAN+U (U = 2.4 eV on Ni and 2.3 eV on Co)", "program": "dft", "known_error": "On oxides and halides with a U in our tests, it told rightly whether a magnet has a net moment or is an antiferromagnet in 158 of 184, missed measured ordered moments by 0.3 μB on average, and gave an order to 10 of 11 that really have none. Its competing phases and elements may have used one too. Put on one zero, their energies agreed within 0.13 meV per atom in nine of ten, but about one magnetic run in fifty ended in another state."}, "notes": ["The moments are spins alone, and a site's is that within a sphere whose radius is about 0.4 of its atom's shortest bond.", "In our tests on five chlorides and bromides, the gap in r²SCAN with a U was up to 1.5 eV too narrow. We have tested no fluoride, whose gap may be several eV too narrow."], "caution": "Some of these results are doubtful; see the notes after them.", "values": {"magnetic_order": "antiferromagnetic", "kind_of_order_is_decided_in_this_method": true, "net_moment_μB_per_formula_unit": 0.0, "site_moments_μB": {"Ni": [1.75, -1.75], "Co": [2.64, -2.64]}, "list_of_orders": [{"order": "the ground state's order (spins opposed in none of the Co–Co pairs at 3.15 Å, none of the Co–Ni pairs at 3.16 Å, all at 3.66 Å and all of the Ni–Ni pairs at 5.78 Å)", "energy_meV_per_magnetic_atom": -14.7}, {"order": "Co opposed to Ni (spins opposed in none of the Co–Co pairs at 3.15 Å, all of the Co–Ni pairs at 3.16 Å, all at 3.66 Å and none of the Ni–Ni pairs at 5.78 Å)", "energy_meV_per_magnetic_atom": -11.8}, {"order": "spins opposed in half of the Co–Co pairs at 3.15 Å, 3/4 of the Co–Ni pairs at 3.16 Å, 3/4 at 3.66 Å and none of the Ni–Ni pairs at 5.78 Å", "energy_meV_per_magnetic_atom": -10.8}, {"order": "spins opposed in all of the Co–Co pairs at 3.15 Å, half of the Co–Ni pairs at 3.16 Å, half at 3.66 Å and none of the Ni–Ni pairs at 5.78 Å", "energy_meV_per_magnetic_atom": -9.8}, {"order": "parallel spins", "energy_meV_per_magnetic_atom": 0}]}, "structure": {"cell": {"a": 4.683, "c": 9.443}, "sites": [["Ni", "2a", 0, 0, 0], ["Co", "4e", 0, 0, 0.3336], ["F", "4f", 0.3018, 0.3018, 0], ["F", "8j", 0.3048, 0.3048, 0.3359]], "relaxed_in": "r²SCAN+U (U = 2.4 eV on Ni and 2.3 eV on Co)", "starting_structure": "a calculated one from the Alexandria database"}, "ground_state": {"method": "r²SCAN+U", "program": "dft", "energy_above_hull_meV_per_atom": 0}, "notes_on_the_results": {"notes": ["By their coarse meshes of k-points, the list's energies can be several meV off.", "Spins are parallel out to 3.15 Å, and opposed in all of the Co–Ni pairs at 3.67 Å and in all of the Co–Co pairs at 3.67 Å. The spins form alternating (100) layers, 2.3 Å apart.", "This is the lowest state found from 22 collinear starts. The list's distances and energies, per Ni or Co atom, are from rougher runs with fewer k-points, on the structure relaxed from parallel spins. With the two compared states relaxed and with the full k-points, this state lies 14.9 meV per Ni or Co atom below parallel spins. The list leaves out further states, from −10.5 up.", "The electrons with a U may settle in several states, and this is the lowest that a search found in this cell."]}}